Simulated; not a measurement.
{"formula": "Y2TiSi2", "space_group": "P4/mbm", "property": "plasma frequency and Fermi velocity", "method": {"name": "r²SCAN", "program": "The DFT code and BoltzTraP2 26.3.1", "known_error": "In our tests on 28 metals, its plasma frequencies missed the measured ones by 13% in the median and were mostly too high, most of all in the magnets Fe and FeSn, at 1.7 and 2.6 times the measured."}, "notes": ["BoltzTraP2 interpolated the bands from 336 irreducible k-points. The sums over the Fermi surface are at 300 K, without spin–orbit coupling. The plasma frequency is Drude's, unscreened. All electrons are taken to have one mean free path λ, which isn't calculated. Correlations that make electrons heavier are left out.", "These are the figures of the magnetic order that is given, and can change much with that order.", "The remaining notes are on the crystal's structure and ground state.", "r²SCAN can give a metal moments that are too large, or that the real one lacks, and can choose the wrong order."], "values": {"plasma_frequency_eV": 1.36, "rms_fermi_velocity_1e5_m_per_s": 1.97, "resistivity_times_mean_free_path_1e-16_ohm_m2": 56.8, "lowest_plasma_frequency_eV": 1.34, "highest_plasma_frequency_eV": 1.4, "resistivity_times_mean_free_path_along_best_axis_1e-16_ohm_m2": 54.2, "resistivity_times_mean_free_path_along_worst_axis_1e-16_ohm_m2": 62.8}, "structure": {"cell": {"a": 7.094, "c": 4.227}, "sites": [["Y", "4g", 0.1791, 0.6791, 0], ["Ti", "2b", 0, 0, 0.5], ["Si", "4h", 0.3791, 0.8791, 0.5]], "relaxed_in": "r²SCAN", "starting_structure": "a calculated one from the Alexandria database"}, "ground_state": {"method": "r²SCAN", "program": "dft", "energy_above_hull_meV_per_atom": 51, "magnetic_order": "antiferromagnetic"}, "notes_on_the_results": {"notes": ["The plasma frequency is 1.34 eV in the ab plane and 1.40 along c, with a root mean square of 1.36. On their own k-mesh, these sums have 0.39 states per eV and atom at the Fermi level.", "The resistivity times λ is 54.2 × 10⁻¹⁶ Ω m² in the ab plane and 62.8 along c, with a harmonic mean of 56.8."]}, "run_times": {"this_property": ["r²SCAN single point with band energies, 7 runs (20 atoms, 200 k-points, spin-polarised): from 29 s (bands at 60 k-points) to 2.7 min (bands at 320 k-points) on 16 vCPUs, summing to 11 min.", "BoltzTraP2, band interpolation and Boltzmann transport, 4 runs (20 atoms, 22 bands): from 3 s (30 irreducible k-points) to 5 s (336 irreducible k-points) on 4 vCPUs (Intel Xeon), summing to 14 s.", "Together these used 3.1 vCPU-hours."]}}